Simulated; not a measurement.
{"material": "amorphous SiO₂/largely crystalline HfO₂ with an oxide layer of 50% Ra and 50% Th", "family": "dipole layers between amorphous silica and largely crystalline hafnia", "design": {"dopant": "Ra", "codopant": "Th", "share": 50}, "added_cations_1e14_per_cm2": {"Ra": 3.63, "Th": 3.63}, "method": "Learned potentials made this structure. NEP89 quenched the two films, and PET-MAD relaxed them, and then, with every mass set to 25 u, melted the middle of the stack at 5000 K, held it at 3200 K for 4.5 ps, cooled it to 1400 K in 9 ps and then to 100 K, and relaxed it. r²SCAN at 500 eV (PAW, Γ point, dipole correction) then relaxed it for up to 12 steps, towards 0.12 eV/Å. Atoms tagged 0 stayed where the potentials put them, and those tagged 2 moved as one body. The undoped stacks' and crystalline oxides' values were calculated beforehand in the DFT code, with the same PAW files. A threshold shift is the vacuum step of a blank, which is the same stack with a layer of HfO₂, less this stack's.", "check_against_measurements": "This method missed its check: for six elements, differences between mean shifts were 0.32 V off, where 0.25 was allowed and predicting no change gives 0.44. That supports a large change's direction, and not its size. The other quantities are unchecked. No measured shift was compared for Ra. No measured shift was compared for Th.", "limits": "There is no silicon channel, gate metal or fixed charge, and the layer was put at the interface by hand. The potentials have no explicit long-range electrostatics. PET-MAD's energies favour large dipoles more than r²SCAN's do, so it probably exaggerates differences between layers. The slab's free faces can set its gap. The melt's height is fixed by an assumed volume for each oxide, which the added thickness mostly repeats.", "note": "This is one small glass. Its step scatters from glass to glass by 0.6 to 1.2 V, depending on the layer, so only the mean of many is a prediction. A state's shares are as the DFT code divides it among the atoms, and another division would give other shares.", "zero_of_the_shifts": "The blank only adds HfO₂ to HfO₂, which should shift nothing, yet its vacuum step lies 0.26 ± 0.05 V from that of the stack with no layer, for an unknown cause. So the zero of these shifts is unsure by about that much, and those from the blank were mostly more negative than the measured ones.", "threshold_shift_of_all_cells_V": {"mean": -0.759, "standard_error": 0.076, "cells": 128, "mean_from_the_stack_with_no_layer": -0.494}, "r2SCAN": {"vacuum_step_hafnia_less_silica_eV": -0.532, "slab_gap_eV": 4.231, "highest_filled_state_shares": {"O": 0.95, "Si": 0.0, "Hf": 0.04, "Ra": 0.0, "Th": 0.0}, "lowest_empty_state_shares": {"O": 0.5, "Si": 0.03, "Hf": 0.07, "Ra": 0.05, "Th": 0.35}, "threshold_shift_V": -1.094, "largest_force_left_eV_per_angstrom": 0.46, "dopants": {"Ra": {"effective_coordination_number": 7.21, "oxygen_bond_angstrom": 2.878, "share_of_its_oxygens_on_Si": 0.23, "share_of_its_oxygens_on_Hf": 0.88}, "Th": {"effective_coordination_number": 4.82, "oxygen_bond_angstrom": 2.278, "share_of_its_oxygens_on_Si": 0.4, "share_of_its_oxygens_on_Hf": 0.7}}, "Si_O_Si_bridges": 41, "oxygens_on_one_Si": 14, "O_O_bonds": 0}, "structure_from_the_learned_potentials": {"cell_angstrom": [10.5, 10.5, 30.0], "elements": "O O O Si O Si Si Si O O O O O O Si O Si Si O O O O O O Si O Si O O Si Si Si O Si O O O Si Si O O O O O O O O Si O O O Si O Si O O O O O O Si O Si O Si O Si O Si O Si O O O O O O O Hf O O O O O O Hf Hf Hf O Hf O Hf O O Hf O O O O O O O O O O Hf O O Hf O O O O Hf O Hf Hf O O O O Hf O Hf O O Hf O O O Hf Hf O O Hf Hf Hf Hf O Hf Hf O O Hf O O O O Ra O O O Th Th Ra O O O Th O O Th Ra Ra", "tags": "10100011111111100111100011000101010111110011101110101110000000100111000011211211212212221111122212121121122211221111222221211221111121222221222111111111111111111111", "positions_angstrom": [[6.415, 7.397, 11.45], [4.009, 0.845, 5.785], [0.888, 2.628, 12.236], [4.506, 9.771, 5.9], [3.148, 3.468, 6.252], [2.521, 4.906, 6.849], [3.008, 5.532, 9.778], [8.667, 3.009, 9.16], [7.349, 0.297, 11.567], [2.15, 4.443, 10.616], [3.86, 3.76, 15.303], [3.598, 2.274, 19.962], [2.208, 7.846, 16.948], [3.255, 3.38, 12.725], [7.802, 3.95, 13.033], [4.399, 2.02, 8.145], [7.486, 9.611, 6.091], [4.192, 2.172, 9.75], [5.076, 9.788, 12.461], [5.123, 1.375, 10.773], [9.858, 0.596, 11.708], [7.993, 0.663, 5.95], [10.472, 0.589, 6.334], [8.596, 8.468, 5.677], [8.717, 9.958, 11.388], [6.7, 5.286, 10.029], [9.773, 7.464, 6.233], [3.448, 8.718, 5.189], [9.188, 4.302, 8.362], [5.799, 0.001, 11.232], [3.411, 1.947, 6.847], [3.442, 4.476, 13.901], [0.634, 7.739, 5.343], [2.244, 3.103, 11.501], [2.069, 1.305, 7.506], [2.291, 8.004, 12.288], [2.243, 5.554, 14.085], [9.885, 2.2, 11.866], [3.753, 7.87, 16.484], [7.111, 2.882, 9.524], [2.666, 6.396, 6.141], [0.243, 10.16, 8.73], [8.65, 9.257, 9.892], [2.708, 1.996, 10.39], [0.604, 6.345, 18.781], [9.349, 5.873, 6.16], [5.709, 9.679, 9.861], [1.225, 7.357, 11.219], [0.312, 8.407, 10.456], [8.902, 1.745, 8.228], [4.702, 3.685, 10.116], [9.834, 4.478, 6.874], [4.281, 6.185, 10.635], [6.269, 3.81, 10.527], [9.49, 2.968, 10.531], [1.863, 9.152, 7.029], [10.144, 7.732, 7.81], [6.03, 9.548, 5.318], [9.42, 3.087, 6.068], [0.948, 4.583, 7.023], [9.185, 1.55, 6.628], [3.348, 5.159, 8.206], [5.813, 6.6, 10.188], [7.209, 9.273, 7.654], [2.166, 7.961, 5.914], [7.365, 4.388, 14.536], [10.034, 8.784, 9.117], [6.04, 3.414, 16.926], [1.078, 0.036, 7.39], [4.611, 9.432, 7.498], [5.838, 8.989, 8.452], [5.655, 7.423, 8.841], [10.494, 9.365, 15.862], [3.25, 9.956, 19.673], [1.736, 4.217, 24.759], [5.329, 6.043, 18.94], [3.677, 8.503, 14.965], [4.175, 0.708, 24.809], [7.2, 6.705, 18.578], [2.745, 4.739, 20.332], [1.771, 2.47, 22.802], [8.184, 4.752, 18.519], [1.735, 0.717, 24.755], [6.988, 7.712, 24.76], [7.541, 2.537, 19.708], [5.612, 4.211, 23.286], [0.364, 4.214, 23.284], [8.281, 5.96, 24.383], [8.134, 6.563, 20.328], [1.205, 6.074, 20.586], [0.812, 0.725, 21.105], [4.399, 6.056, 20.619], [5.589, 0.8, 18.69], [4.178, 4.21, 24.81], [5.612, 0.709, 23.287], [9.425, 0.713, 24.811], [8.389, 1.051, 16.975], [1.773, 9.462, 22.801], [0.333, 7.828, 21.232], [9.428, 4.212, 24.809], [9.114, 6.774, 14.506], [5.374, 7.839, 21.071], [9.744, 2.465, 22.993], [6.961, 6.126, 16.547], [8.862, 7.373, 17.414], [8.279, 9.46, 24.385], [9.749, 9.465, 22.996], [4.496, 2.46, 22.996], [5.16, 9.443, 19.618], [0.188, 4.233, 21.111], [7.022, 5.962, 22.8], [9.747, 5.962, 22.99], [9.211, 3.543, 16.346], [8.032, 7.096, 12.832], [1.186, 2.545, 18.702], [0.287, 7.993, 17.561], [8.278, 2.462, 24.386], [4.497, 9.459, 22.993], [7.024, 9.456, 22.802], [6.987, 4.214, 24.756], [1.737, 7.711, 24.753], [5.525, 2.133, 20.231], [1.773, 5.959, 22.797], [8.901, 5.581, 16.12], [0.235, 6.62, 12.269], [4.498, 5.96, 22.993], [0.361, 0.716, 23.286], [5.711, 4.242, 21.109], [5.696, 0.416, 21.161], [4.614, 8.848, 17.476], [7.749, 2.886, 17.67], [1.727, 2.654, 20.5], [9.429, 7.71, 24.806], [6.913, 8.716, 18.812], [0.364, 7.711, 23.281], [5.616, 7.709, 23.286], [3.028, 5.959, 24.382], [3.027, 2.461, 24.385], [4.177, 7.709, 24.81], [1.66, 9.346, 20.625], [3.029, 9.458, 24.384], [7.021, 2.46, 22.803], [6.984, 0.711, 24.756], [5.613, 4.918, 15.605], [6.532, 7.572, 14.042], [8.925, 2.683, 13.138], [1.272, 1.926, 15.82], [6.567, 3.453, 12.08], [7.028, 9.22, 16.07], [4.807, 5.37, 13.653], [0.439, 9.353, 19.004], [2.793, 7.375, 20.467], [4.511, 7.706, 12.992], [8.201, 4.539, 20.853], [3.142, 0.891, 17.369], [8.396, 5.218, 12.282], [4.324, 6.359, 16.319], [0.348, 6.161, 16.161], [0.908, 7.356, 14.282], [8.88, 8.884, 12.582], [1.954, 6.745, 9.896], [9.976, 1.208, 15.474], [8.569, 9.978, 20.433], [2.141, 4.584, 17.282]]}, "structure_after_r2SCAN": {"cell_angstrom": [10.5, 10.5, 30.0], "elements": "O O O Si O Si Si Si O O O O O O Si O Si Si O O O O O O Si O Si O O Si Si Si O Si O O O Si Si O O O O O O O O Si O O O Si O Si O O O O O O Si O Si O Si O Si O Si O Si O O O O O O O Hf O O O O O O Hf Hf Hf O Hf O Hf O O Hf O O O O O O O O O O Hf O O Hf O O O O Hf O Hf Hf O O O O Hf O Hf O O Hf O O O Hf Hf O O Hf Hf Hf Hf O Hf Hf O O Hf O O O O Ra O O O Th Th Ra O O O Th O O Th Ra Ra", "tags": "10100011111111100111100011000101010111110011101110101110000000100111000011211211212212221111122212121121122211221111222221211221111121222221222111111111111111111111", "positions_angstrom": [[6.548, 7.268, 11.419], [4.009, 0.845, 5.785], [0.961, 2.53, 12.263], [4.506, 9.771, 5.9], [3.148, 3.468, 6.252], [2.521, 4.906, 6.849], [3.045, 5.448, 9.807], [8.745, 2.998, 9.185], [7.354, 0.16, 11.638], [2.222, 4.333, 10.643], [3.97, 3.136, 15.15], [3.707, 1.291, 19.937], [2.232, 7.268, 16.755], [3.451, 3.097, 12.586], [7.759, 3.802, 12.973], [4.399, 2.02, 8.145], [7.486, 9.611, 6.091], [4.216, 2.08, 9.756], [5.033, 9.602, 12.425], [5.128, 1.284, 10.801], [9.9, 0.55, 11.661], [7.993, 0.663, 5.95], [10.472, 0.589, 6.334], [8.596, 8.468, 5.677], [8.764, 9.89, 11.46], [6.683, 5.204, 9.907], [9.773, 7.464, 6.233], [3.448, 8.718, 5.189], [9.188, 4.302, 8.362], [5.793, -0.1, 11.274], [3.411, 1.947, 6.847], [3.548, 4.064, 13.886], [0.634, 7.739, 5.343], [2.308, 2.953, 11.472], [2.069, 1.305, 7.506], [2.387, 7.607, 12.449], [2.176, 4.898, 14.092], [9.962, 2.159, 11.811], [3.836, 6.988, 16.701], [7.23, 2.806, 9.66], [2.666, 6.396, 6.141], [0.243, 10.16, 8.73], [8.778, 9.069, 10.02], [2.706, 1.874, 10.313], [0.87, 5.32, 18.791], [9.349, 5.873, 6.16], [5.779, 9.66, 9.859], [1.284, 7.294, 11.265], [0.63, 8.509, 10.447], [8.902, 1.745, 8.228], [4.725, 3.598, 10.072], [9.834, 4.478, 6.874], [4.338, 6.111, 10.634], [6.274, 3.761, 10.518], [9.728, 2.926, 10.438], [1.863, 9.152, 7.029], [10.144, 7.732, 7.81], [6.03, 9.548, 5.318], [9.42, 3.087, 6.068], [0.948, 4.583, 7.023], [9.185, 1.55, 6.628], [3.348, 5.159, 8.206], [5.86, 6.546, 10.153], [7.209, 9.273, 7.654], [2.166, 7.961, 5.914], [7.387, 4.102, 14.521], [10.164, 8.743, 9.179], [6.279, 2.691, 16.812], [1.078, 0.036, 7.39], [4.611, 9.432, 7.498], [5.838, 8.989, 8.452], [5.655, 7.423, 8.841], [10.603, 8.603, 15.555], [3.393, 9.064, 20.02], [1.903, 3.215, 24.846], [5.612, 5.053, 19.079], [4.251, 7.77, 15.309], [4.342, -0.294, 24.896], [7.398, 5.893, 18.727], [2.932, 3.706, 20.516], [1.938, 1.468, 22.89], [8.318, 3.937, 18.582], [1.902, -0.285, 24.843], [7.154, 6.71, 24.847], [7.646, 1.618, 19.558], [5.779, 3.209, 23.373], [0.531, 3.212, 23.371], [8.447, 4.958, 24.471], [8.341, 5.631, 20.459], [1.428, 5.066, 20.66], [0.914, -0.274, 21.222], [4.593, 4.997, 20.698], [5.607, -0.248, 18.63], [4.344, 3.208, 24.897], [5.779, -0.293, 23.374], [9.592, -0.289, 24.899], [8.512, 0.388, 16.627], [1.94, 8.46, 22.889], [0.515, 6.785, 21.312], [9.595, 3.21, 24.896], [9.215, 6.28, 14.405], [5.509, 6.8, 21.206], [9.91, 1.463, 23.081], [6.937, 5.565, 16.638], [8.991, 6.614, 17.497], [8.446, 8.458, 24.472], [9.916, 8.463, 23.083], [4.662, 1.458, 23.083], [5.245, 8.395, 19.835], [0.356, 3.264, 21.198], [7.189, 4.961, 22.887], [9.914, 4.96, 23.077], [9.299, 3.095, 16.262], [8.301, 6.969, 12.74], [1.138, 1.557, 18.874], [0.466, 6.896, 17.739], [8.444, 1.46, 24.474], [4.664, 8.457, 23.081], [7.19, 8.454, 22.89], [7.154, 3.212, 24.843], [1.904, 6.709, 24.84], [5.645, 1.087, 20.074], [1.94, 4.957, 22.884], [8.834, 5.052, 15.97], [0.072, 6.651, 12.145], [4.664, 4.958, 23.08], [0.528, -0.286, 23.373], [5.871, 3.243, 21.185], [5.891, -0.516, 21.184], [4.58, 7.753, 17.914], [7.991, 2.175, 17.521], [1.894, 1.715, 20.59], [9.596, 6.708, 24.893], [7.071, 7.86, 19.052], [0.531, 6.709, 23.368], [5.782, 6.707, 23.374], [3.195, 4.957, 24.469], [3.194, 1.46, 24.472], [4.344, 6.707, 24.897], [1.776, 8.368, 20.757], [3.195, 8.456, 24.471], [7.188, 1.458, 22.89], [7.151, -0.291, 24.843], [5.608, 4.27, 15.755], [6.819, 7.436, 13.97], [8.892, 2.579, 12.97], [1.239, 0.94, 15.7], [6.449, 3.407, 12.087], [6.908, 8.646, 16.45], [4.807, 5.13, 13.832], [0.697, 8.404, 19.03], [2.985, 6.358, 20.52], [4.781, 7.465, 13.118], [8.304, 3.568, 20.84], [2.807, -0.302, 17.611], [8.336, 5.057, 12.181], [4.141, 5.412, 16.621], [0.346, 5.492, 16.13], [0.978, 6.791, 14.374], [9.01, 8.923, 12.732], [1.949, 6.618, 9.937], [10.016, 0.183, 15.022], [8.747, 9.23, 20.583], [1.735, 3.364, 16.87]]}, "run_times": ["melt and quench of 2 cells with the learned potential PET-MAD, 64 runs (164 atoms): 2,146 to 8,077 s each on 4 vCPUs (AMD EPYC, Intel Xeon).", "r²SCAN relaxation, 128 runs (164 atoms): 296 to 2,464 s each on 16 vCPUs (AMD EPYC, Intel Xeon).", "HSE06 single point, 4 runs (164 atoms): 992 to 1,272 s each on 16 vCPUs (Intel Xeon)."]}